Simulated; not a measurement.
{"title": "A matched pair for the selective deposition of HfO₂: HfCpCl₃, with no inhibitor, on Co(0001) and on SiO₂", "precursor": "HfCpCl₃ [trichloro(cyclopentadienyl)hafnium]", "series": ["Selective deposition: HfCpCl₃ [trichloro(cyclopentadienyl)hafnium], with no inhibitor, on two surfaces. The first is each member in turn, and the second is amorphous SiO₂ with 4.1 OH per nm²", "Selective deposition: each precursor, with no inhibitor, on two surfaces. The first is bare Co(0001), and the second is amorphous SiO₂ with 4.1 OH per nm²"], "method": "Plane-wave PAW DFT, on periodic slabs. Learned potentials quenched any glass and proposed the poses and paths, and r²SCAN+rVV10 refined the lowest, so it gives the structures, bond lengths and charges. The other functionals' energies are single points on those structures, with hybrids only where the slab has a gap. A lower pose or path may exist, and only a few sorts of first reaction were searched.", "known_errors": "Such calculations failed our test of whether they predict a measured selectivity. A kinetic rule, which we fixed beforehand, turned their energies into a call of growth on one surface, on the other, or with no selectivity. It was right for 22 of 50 published cases (44%), where always saying “no selectivity” is right for 25. Of the 25 selective cases it got 6 and had 3 backwards, and it called 9 of the other 25 selective. Where all the functionals agreed it was right for 19 of 38. On 24 further cases it got 11, as does that same guess. This tests the slabs, the energies and that rule together, and says nothing of any one energy's accuracy. The simpler comparisons of rates that are given here weren't tested themselves, and neither they nor the methods' agreement should be read as a forecast of whether or where a film grows. Each surface is one small, ideal patch, which is taken to stay as it is. A rate is that of the most reactive site that was found, however scarce, so a face with few such sites can seem as reactive as one with many. Steps, grain boundaries, dirt, later reactions, the precursor's decomposition in the gas and the growth of nuclei are left out, so a ratio of first steps' rates isn't a film's selectivity. This method's transition states missed our check against measurements: r²SCAN+rVV10 put 18 of 19, mostly of small molecules on silicon and metals, lower against the gas than experiments do, and was off by 0.38 eV on average (76% of their mean size, or 3.7 decades in a rate at 250 °C), and rev-vdW-DF2 by 0.30 eV (59%). A second check judged r²SCAN+rVV10's mean errors by pass marks that we fixed beforehand. Its measurements are mostly of small molecules, and its desorptions mostly of weakly bound ones, near 200 K. The 55 free-energy barriers to desorption from metals were 22% off, mostly too high, which passes, but is no better than guessing one value for all (rev-vdW-DF2 was 30% off, mostly too low, and misses). Without Au and Ag r²SCAN+rVV10's error is 32%, which would miss. The 31 on bare oxides and graphite were 18% off, which passes (rev-vdW-DF2 was 29% off, and misses). The 20 prefactors of desorption were 1.5 decades off, mostly too high, which only just passes, but is no better than guessing one value for all. The 16 free-energy barriers to a first reaction on metals were 26% off, mostly too low, which misses (rev-vdW-DF2 was 26% off, mostly too low, and misses). The 14 free-energy barriers to a layer's decomposition on metals were 51% off, mostly too high, which misses, and is no better than guessing one value for all (rev-vdW-DF2 was 50% off, and misses). The worst was four times too high, in a perfect layer that left its fragments no free site, and 3 more layers gave no value. The 10 chances that a precursor reacts at a collision were 4.2 decades off, too high in 8, which misses, and is no better than guessing one value for all (rev-vdW-DF2 was 4.0 decades off, too high in 8, and misses). About half of those references are our estimates from the dose that saturates a face, whereas the calculation is for its best site. The 12 chances that H₂ or CH₄ reacts at a collision with a metal were 1.6 decades off, too high in 12, which passes (rev-vdW-DF2 was 1.0 decades off, too high in 10, and passes). The 43 full layers' densities were 27% off, which misses. On metals the outcome was right for 42 of 43 molecules that react on heating, and 18 of 27 that leave whole, which misses. Another 5 of its slowest cases hadn't ended. No rate was checked for a precursor of Mo, Ru or Hf, on a native oxide, or for any precursor on a layer. The SiO₂ slab isn't in its lowest form. The values here count from the slab as it was prepared, unless they say otherwise.", "definitions": "Energies are electronic ones, in eV, with no zero-point term. A binding energy, a top and a reaction energy count from the surface and the molecule apart, and are negative where they lie lower. A reaction's top is its highest saddle, or what stands in for one, and its products may lie higher still. Its barrier is that top above the whole molecule's bound state, as it's given. No barrier was searched between that state and the gas or a path's start, so the desorption barrier is taken as the binding's size. A reaction's values are those of the site where its path was followed, and its product may lie lower at another. A table of the fastest reaction's rates takes each method's own fastest at each temperature. A star marks what is bound to the surface, and ·H a molecule or ligand that has taken up a hydrogen.", "rates": {"about": "Rates are by transition-state theory, from each named method's energies on r²SCAN+rVV10's structures, with a value for each temperature. The spread is the range of the methods' logarithms. rev-vdW-DF2 and optB88-vdW are close kin, so their agreement shows little. Gases are ideal, with their translation, rigid rotation, symmetry number and spin. Calculated vibrations are r²SCAN+rVV10's harmonic ones, of the whole molecule and of the surface's light atoms that it engages. A small imaginary one counts as real, and any under 50 cm⁻¹ is raised to that. Estimated vibrations come from a rule of ours, which turns a gas's rigid motions into soft vibrations and is fitted to calculated ones, so their prefactors are only typical ones. On 919 calculated states, most of them outside that fit, it misses the free energy's thermal part by 12% on average (about 13-fold in a rate at 280 °C), and by far more with bulky ligands, so it's shifted to match a like calculated state where there is one. Every site is taken to cover 0.2 nm², to match the calculated one, to ignore its neighbours and to trap each molecule that strikes it while it's empty. Desorption follows from that by detailed balance. “At once” marks a constant over kT/h, about 10¹³ s⁻¹, where this theory fails and no spread is given. A reaction's rate is how fast an unreacted site is converted for good, if that were its only reaction. A product can fall back until its by-product leaves, or until a further step uses it up, which is assumed to take a second. Only the time that a site spends unreacted is counted, so a rate can exceed that step's. The rate includes the wait for a molecule, so it can't exceed the collisions, and methods that all reach that limit may still differ on the barrier. Tunnelling, other conformers and a weakly bound molecule's free gliding are left out, so the spread isn't the whole error. These are single steps on an ideal face, and not rates of growth.", "celsius": [150, 250, 350], "pressures_Pa": {"precursor": 10}}, "surfaces": {"Co(0001)": {"is": "bare Co(0001)", "work_function_eV": {"r²SCAN+rVV10": 5.11}}, "SiO₂": {"is": "amorphous SiO₂ with 4.1 OH per nm²", "note": "This is one patch of 1.5 nm² of one glass, whose sites differ from each other and from other patches'. It has strained small rings, and hollows about 5 Å deep.", "slab's_band_edges_from_the_vacuum_eV": {"r²SCAN+rVV10": {"highest_filled": -8.15, "lowest_empty": -1.93}, "HSE06-D3(BJ)": {"highest_filled": -9.09, "lowest_empty": -1.75}}}}, "precursor_on_the_clean_surfaces": {"Co(0001)": {"cell": "0.84 nm², 64 atoms before the gas, 3×3 k-points and 510 eV", "whole_molecule": {"held_by": "4 bonds between its Hf and the face's Co and 7 bonds between its Cl and the face's Co", "shortest_distances_Å": {"its Hf to the face's Co": 2.62, "its Cl to the face's Co": 2.41}, "its_most_stretched_bond": "Hf–Cl, by 13%", "bader_charge_of_the_bound_molecule_e": -0.37, "binding_energy_eV": {"r²SCAN+rVV10": -2.18, "rev-vdW-DF2": -1.74, "optB88-vdW": -1.71, "spread": "0.47 eV (22%)"}, "vibrations": "calculated", "desorption": {"log10_prefactor_per_second_at_250_C": 18.2, "log10_rate_constant_per_second": {"r²SCAN+rVV10": [-6.6, -1.8, 1.4], "rev-vdW-DF2": [-1.3, 2.5, 5.0], "optB88-vdW": [-1.0, 2.7, 5.2], "spread": [5.6, 4.5, 3.8]}}}, "fastest_reaction_by_r²SCAN+rVV10_at_250_C": {"equation": "HfCpCl₃ → Hf(C₅H₅)Cl₂* + Cl*", "doubts": ["Some of these results are doubtful; see the notes after them."], "sort": "scission of its Hf–Cl bond", "lengths_at_its_top_Å": {"Hf–Cl, parting": 2.97}, "bader_charge_of_the_gas's_atoms_at_its_end_e": -0.33, "barrier_eV": {"r²SCAN+rVV10": 0.16, "rev-vdW-DF2": 0.03, "optB88-vdW": 0.0, "spread": "0.16 eV (100%)"}, "top_eV": {"r²SCAN+rVV10": -2.02, "rev-vdW-DF2": -1.71, "optB88-vdW": -1.71, "spread": "0.31 eV (15%)"}, "reaction_energy_eV": {"r²SCAN+rVV10": -2.34, "rev-vdW-DF2": -1.93, "optB88-vdW": -1.96, "spread": "0.41 eV (18%)"}, "vibrations": "calculated", "log10_prefactor_per_second_at_250_C": 12.4, "notes_on_the_results": {"doubts": ["By r²SCAN+rVV10 at 250 °C its product mostly falls back, so its rate rests on the assumed further step, and would be higher if that is quicker, as when its parts move apart on the metal or one of them desorbs."]}}, "log10_rate_of_the_fastest_reaction_per_site_per_second": {"r²SCAN+rVV10": [2.1, 1.8, 1.5], "rev-vdW-DF2": [2.9, 3.9, 2.8], "optB88-vdW": [3.7, 4.0, 2.7], "spread": [1.6, 2.2, 1.3]}, "other_reactions": [{"equation": "HfCpCl₃ → HfCl₃* + C₅H₅*", "doubts": ["Some of these results are doubtful; see the notes after them."], "r²SCAN+rVV10": {"top_eV": -1.16, "reaction_energy_eV": -2.32}, "notes_on_the_results": {"doubts": ["Its top is a constrained structure, and no saddle.", "At 250 °C its product mostly falls back.", "On its path the molecule comes near its periodic image, so the values include that contact."]}}]}, "SiO₂": {"cell": "1.45 nm², 101 atoms before the gas, 1×1 k-points and 540 eV", "whole_molecule": {"held_by": "2 bonds between its Hf and the face's O and 3 hydrogen bonds between its Cl and the face's H", "shortest_distances_Å": {"its Hf to the face's O": 2.35, "its Cl to the face's H": 2.23}, "its_most_stretched_bond": "Hf–Cl, by 6%", "bader_charge_of_the_bound_molecule_e": -0.01, "binding_energy_eV": {"r²SCAN+rVV10": -1.14, "rev-vdW-DF2": -0.85, "optB88-vdW": -1.12, "HSE06-D3(BJ)": -1.18, "ωB97M-V": -1.29, "spread": "0.44 eV (39%)"}, "vibrations": "calculated", "desorption": {"log10_prefactor_per_second_at_250_C": 19.0, "log10_rate_constant_per_second": {"r²SCAN+rVV10": [6.9, 9.2, 10.8], "rev-vdW-DF2": [10.3, 12.0, "at once"], "optB88-vdW": [7.1, 9.4, 10.9], "HSE06-D3(BJ)": [6.4, 8.8, 10.5], "ωB97M-V": [5.1, 7.8, 9.6], "spread": [5.2, 4.2, null]}}}, "fastest_reaction_by_r²SCAN+rVV10_at_250_C": {"equation": "O–H* + HfCpCl₃ → O–Hf(C₅H₅)Cl₂* + HCl", "doubts": ["Some of these results are doubtful; see the notes after them."], "sort": "exchange of its Cl with the face's O–H", "lengths_at_its_top_Å": {"O–H, parting": 1.41, "H–Cl, forming": 1.41, "Hf–O, forming": 2.04}, "barrier_eV": {"r²SCAN+rVV10": 0.72, "rev-vdW-DF2": 0.53, "optB88-vdW": 0.58, "HSE06-D3(BJ)": 0.67, "ωB97M-V": 0.94, "spread": "0.41 eV (57%)"}, "top_eV": {"r²SCAN+rVV10": -0.41, "rev-vdW-DF2": -0.32, "optB88-vdW": -0.54, "HSE06-D3(BJ)": -0.5, "ωB97M-V": -0.35, "spread": "0.22 eV (54%)"}, "reaction_energy_with_the_by_product_in_the_gas_eV": {"r²SCAN+rVV10": -0.43, "rev-vdW-DF2": -0.41, "optB88-vdW": -0.58, "HSE06-D3(BJ)": -0.58, "ωB97M-V": -0.48, "spread": "0.17 eV (40%)"}, "desorption_barrier_of_the_by_product_eV": {"r²SCAN+rVV10": 0.35, "rev-vdW-DF2": 0.31, "optB88-vdW": 0.39, "HSE06-D3(BJ)": 0.37, "ωB97M-V": 0.34, "spread": "0.08 eV (23%)"}, "vibrations": "calculated", "log10_prefactor_per_second_at_250_C": 12.6, "notes_on_the_results": {"doubts": ["Another proposed path, which might be lower, came to nothing in DFT.", "A path with a saddle 0.38 eV lower was passed over, for its poorer product or its other stages."]}}, "log10_rate_of_the_fastest_reaction_per_site_per_second": {"r²SCAN+rVV10": [2.9, 1.9, 1.2], "rev-vdW-DF2": [1.9, 1.0, 0.5], "optB88-vdW": [4.0, 3.1, 2.3], "HSE06-D3(BJ)": [3.8, 2.7, 1.9], "ωB97M-V": [2.1, 1.3, 0.7], "spread": [2.1, 2.1, 1.8]}, "other_reactions": [{"equation": "O–H* + HfCpCl₃ → O–HfCl₃* + CpH", "r²SCAN+rVV10": {"top_eV": -0.02, "reaction_energy_with_the_by_product_in_the_gas_eV": -0.46}, "notes_on_the_results": {"doubts": ["A neighbouring proton served, and at the path's end its group hasn't got the reacting group's own in return."]}}]}}, "comparison": {"about": "These are calculated steps on ideal slabs, and no forecast of whether or where a film grows, even where the methods agree. A rule that we built on such steps called 22 of 50 published cases of selective deposition rightly (44%), where always saying “no selectivity” gets 25. What follows comes from the same states as the rates above. The precursor's uptake is how often an empty site gains it for at least a second. Where the bound molecule stays that long, every collision is assumed to count, less any that a calculated saddle before that state turns back. Otherwise it's the collisions times the chance of its likeliest reaction that leaves its central atom there. It has a range where a product can fall back or carry that atom off, or where the whole molecule, if it ignored its neighbours, would fill most sites but leaves within a second, as the further step that uses that state up takes a second or no time. Where r²SCAN+rVV10 has a by-product leave within that second, its calculated exit is the further step, and gives no range.", "log10_of_the_precursor's_uptake_on_Co(0001)_over_that_on_SiO₂": {"r²SCAN+rVV10": [1.2, 2.2, 2.6], "rev-vdW-DF2": [2.3, 3.0, "2.4 to 3.6"], "optB88-vdW": [0.2, 1.0, "0.5 to 1.8"], "spread": [2.1, 2.0, 2.1]}, "at_250_C": "By r²SCAN+rVV10, on Co(0001) the precursor binds by 2.2 eV and stays, and is assumed to be taken up at every collision, which is an upper limit, as any barrier on its way in is left out. On SiO₂ the precursor is taken up by reacting (O–H* + HfCpCl₃ → O–Hf(C₅H₅)Cl₂* + HCl), at about 10^2 s⁻¹. On SiO₂ that reaction may have an easier way than the one that is given, so the rate may be too low. Its calculated uptake is at least tenfold faster on Co(0001) by all 3 methods. It's over 1 s⁻¹ on both by all 3 methods."}, "run_times": {"about": "Measured hours of all the calculations that this pair draws on, most of which other records share. A card is a GPU.", "programs": ["dft", "dft", "PET-MAD-S 1.6.0", "PET-OMat-S 1.0.0", "simple-dftd3 1.7"], "r²SCAN+rVV10": {"core_hours": 903.67, "card_hours": 0.05}, "rev-vdW-DF2": {"core_hours": 13.95}, "optB88-vdW": {"core_hours": 12.79}, "HSE06-D3(BJ)": {"core_hours": 12.48, "card_hours": 0.01}, "ωB97M-V": {"core_hours": 29.15, "card_hours": 0.02}, "searches, and other runs": {"core_hours": 131.81, "card_hours": 0.07}}}